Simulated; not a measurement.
{"formula": "Sn2SiF8", "space_group": "C2/m", "property": "spin–orbit splittings at the band edges", "method": {"name": "r²SCAN with spin–orbit coupling", "program": "dft", "known_error": "In our tests on 11 semiconductors with no atom heavier than tellurium, r²SCAN's split-off energies were typically 5% under the measured ones (in Carrier and Wei, arXiv:cond-mat/0403409), while its gaps are usually too narrow, and its spin splittings have had only one test against measurement (Sakano et al., arXiv:1205.3005)."}, "notes": ["The bands, and so the gap, were made self-consistent with spin–orbit coupling, with no atom moved.", "The crystal has an inversion, which with time reversal keeps every level twofold, so no band's spins are split.", "Coordinates of k are in the reciprocal axes of the conventional cell.", "The remaining notes are on the crystal's structure and ground state.", "The gap of a halide in r²SCAN+rVV10 is typically 25 to 35% too narrow, by our tests."], "values": {"r²SCAN_gap_without_the_coupling_eV": 4.63, "r²SCAN_gap_with_the_coupling_eV": 4.61, "valence_top_at": "near k = (0.81, 0.24, −0.44)", "conduction_bottom_at": "zone-boundary point k = (1, 0, −0.5)", "valence_spin_splitting_meV": 0, "valence_spin_splitting_coefficient_α_eV_Å": 0, "conduction_spin_splitting_meV": 0, "conduction_spin_splitting_coefficient_α_eV_Å": 0}, "structure": {"cell": {"a": 9.363, "b": 6.965, "c": 5.282, "beta": 105.7}, "sites": [["Sn", "4i", 0.3515, 0, 0.7142], ["Si", "2a", 0, 0, 0], ["F", "4i", 0.1092, 0, 0.7936], ["F", "4i", 0.402, 0, 0.1254], ["F", "8j", 0.1086, 0.1716, 0.1867]], "relaxed_in": "r²SCAN+rVV10", "starting_structure": "a calculated one from the Alexandria database"}, "ground_state": {"method": "r²SCAN+rVV10", "program": "dft", "energy_above_hull_meV_per_atom": 24, "magnetic_order": "none"}, "notes_on_the_results": {"notes": ["Without the coupling, neither edge is a threefold level that lies clear of the other bands, so no split-off energy is given."]}, "run_times": {"this_property": ["r²SCAN single point, 2 runs (11 atoms): 7 s (60 k-points) and 19 s (256 k-points) on 4 vCPUs (AMD EPYC).", "r²SCAN single point with band energies (11 atoms, 60 k-points, bands at 118 k-points): 7 s on 16 vCPUs (AMD EPYC).", "r²SCAN single point with band energies, 2 runs (11 atoms, 60 k-points): 8 s (bands at 15 k-points) and 9 s (bands at 33 k-points) on 4 vCPUs (AMD EPYC).", "r²SCAN+SOC single point with band energies (11 atoms, 60 k-points, with a search for the band edges over many further k-points): 10 s on 16 vCPUs (AMD EPYC).", "Together these used 7.4 vCPU-minutes."]}}